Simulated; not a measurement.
{"formula": "NiTe2", "space_group": "P6_3mc", "property": "band gap", "method": {"name": "HSE06, without phonons or spin–orbit coupling", "program": "dft", "known_error": "In our tests HSE06 closed several narrow gaps, of up to 0.3 eV, and an optical one of 0.75 eV. A zero can also be false where the real crystal has a lower symmetry."}, "notes": ["The calculation keeps the crystal's symmetry, so it could miss a gap that needs orbitals or charges to order, or atoms to pair."], "values": {"band_gap_eV": 0.0, "band_gap_with_spin_orbit_eV": null}, "measured": ["Measured on NiTe2 (P-3m1): band gap 0 eV (a metal, no gap)."], "structure": {"cell": {"a": 3.812, "c": 11.127}, "sites": [["Ni", "2b", "1/3", "2/3", 0], ["Te", "2a", 0, 0, 0.1185], ["Te", "2b", "1/3", "2/3", 0.3819]], "relaxed_in": "r²SCAN+rVV10", "starting_structure": "a calculated one from the Open Quantum Materials Database"}, "ground_state": {"method": "r²SCAN+rVV10", "program": "dft", "energy_above_hull_meV_per_atom": 10, "band_gap_eV": 0.0, "band_gap_with_spin_orbit_eV": 0.0, "magnetic_order": "none"}, "notes_on_the_results": {"notes": ["HSE06 with spin–orbit coupling wasn't run, since so plain a metal would have no gap with it either.", "The remaining notes are on the crystal's structure and ground state.", "The crystal's relaxation began in space group Cmc2_1 with 6 atoms in the primitive cell, and ended within 0.03 Å of the higher symmetry of space group P6_3mc.", "The crystal lies 10 meV per atom above another structure of this formula, a measured one (COD 1539163) in space group P-3m1."]}, "run_times": {"this_property": ["HSE06 single point with band energies (6 atoms, 147 k-points, bands at 8 k-points): 58 s on 16 vCPUs (Intel Xeon).", "HSE06 single point (6 atoms, 147 k-points): 43 s on 16 vCPUs (Intel Xeon).", "Together these used 27 vCPU-minutes."]}}